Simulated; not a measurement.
{"formula": "CaV5O7", "space_group": "P2_1/m", "property": "band gap and magnetic moments under pressure", "method": {"name": "r²SCAN+U (U = 1 eV on V), from cells of slightly less and more volume with the shape and atoms relaxed, at 0 K", "program": "dft", "known_error": "In our tests of r²SCAN on nine mostly stiff crystals without moments, the gap's dE/d ln V was on average 1.0 eV from the measured one and its dE/dP 7 meV per GPa, though a soft crystal's error per GPa can be many times that, and those tests say nothing of a magnet's slopes."}, "notes": ["The remaining notes are on the crystal's structure and ground state.", "In our tests on oxides, the gap in r²SCAN with a U missed measured ones by 0.5 eV on average, and was about as often too wide as too narrow.", "r²SCAN+U can choose the wrong magnetic order, or give one to a crystal that really has none.", "With a U, an order of the d orbitals can distort a crystal far more than it really does."], "caution": "Some of these results are doubtful; see the notes after them.", "structure": {"cell": {"a": 3.032, "b": 17.737, "c": 5.237, "beta": 106.18}, "sites": [["Ca", "2e", 0.1971, 0.25, 0.4231], ["V", "2a", 0, 0, 0], ["V", "4f", 0.2753, 0.574, 0.5434], ["V", "4f", 0.4494, 0.1504, 0.922], ["O", "2e", 0.5359, 0.25, 0.078], ["O", "4f", 0.0897, 0.1095, 0.1769], ["O", "4f", 0.1888, 0.6724, 0.3358], ["O", "4f", 0.3654, 0.0384, 0.7354]], "relaxed_in": "r²SCAN+U (U = 1 eV on V)", "starting_structure": "a calculated one from the Materials Project"}, "values": {"gap_slope_with_pressure_meV_per_GPa": -2.4, "gap_slope_with_log_volume_eV": 0.43, "least_direct_gap_slope_with_log_volume_eV": 0.42, "log_moment_slope_with_log_volume": 0.25, "hydrostatic_bulk_modulus_GPa": 181}, "ground_state": {"method": "r²SCAN+U", "program": "dft", "energy_above_hull_meV_per_atom": 17, "band_gap_eV": 0.11, "magnetic_order": "antiferromagnetic"}, "notes_on_the_results": {"notes": ["With 1% less and more volume (steps of 0.01 in ln V), and the shape and atoms relaxed, in the same magnetic order, the pressure changes by +1.84 and −1.77 GPa, which is a bulk modulus of 181 GPa. Each 1% of volume changes a by 0.29%, b by 0.34% and c by 0.36%, and the angles too.", "The r²SCAN+U gap changes by −4 meV when squeezed and by +5 meV when stretched, so dE/d ln V is 0.43 eV and dE/dP is −2.4 meV per GPa.", "The gap stays direct, so the least direct gap has nearly the same slope.", "The integral of the spin density's size, which is 0.95 μB per atom, changes by −0.26% when squeezed and by +0.25% when stretched, so d ln m/d ln V is 0.25.", "A slope of under 1 eV in the volume is within the method's error, so even its sign is unsure.", "The remaining notes are on the crystal's structure and ground state.", "The crystal's relaxation began in space group Cmc2_1 with 26 atoms in the primitive cell, and didn't keep that symmetry."]}, "run_times": {"this_property": ["r²SCAN+U relaxation in a fixed cell, 9 runs (52 atoms, 84 k-points, spin-polarised): from 70 s (1 step) to 4.3 min (6 steps) on 16 vCPUs (AMD EPYC), summing to 22 min.", "r²SCAN+U single point with band energies, 3 runs (52 atoms, 84 k-points, bands at 117 k-points, spin-polarised): 2.8 to 3.5 min each on 16 vCPUs (AMD EPYC), summing to 9.3 min.", "Together these used 8.4 vCPU-hours."]}}